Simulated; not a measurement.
{"formula": "Zr6CoGa2", "space_group": "P-62m", "property": "shifts of the vibrations at Γ with pressure", "method": {"name": "harmonic modes at Γ, from force constants by displacements in r²SCAN, in cells with 2% less and more volume, with the shape and atoms relaxed, in the same magnetic order", "program": "The DFT code, with our own scripts for the modes and their slopes", "known_error": "In our only test on a metal, Sb, the slope was nearly twice the measured one, while in 14 insulators without moments, half of 62 measured slopes, all under 10 cm⁻¹ per GPa, were met within 0.4."}, "notes": ["A Grüneisen parameter is −d ln ν/d ln V, and a slope is that times the frequency over the bulk modulus, both at zero pressure and 0 K.", "In our tests, two codes' Grüneisen parameters differed by up to 0.15 for lines above 170 cm⁻¹, and mostly by up to 0.4 for those from 90 to 150, and none under 90 was compared. For a line near 90 cm⁻¹ that pressure softens fast, they were −5.9 and −4.4.", "In our tests on 20 non-magnetic metals in r²SCAN, 1.5 times the k-points along each axis changed the highest line's Grüneisen parameter by 3% or less in 18, and by 10 and 14% in the other two.", "The k-points can move a metal's low modes far: in our tests a denser mesh raised one by half in one metal, and made a large imaginary one real in another.", "The remaining notes are on the crystal's structure and ground state.", "r²SCAN puts the magnetic metals Cr, Fe and Co too low in energy beside many of their compounds, so one that has been made can seem unstable, most of all where that element is among its competing phases."], "caution": "Some of these results are doubtful; see the notes after them.", "values": {"highest_mode_slope_cm-1_per_GPa": 3.5, "highest_mode_gruneisen_parameter": 1.83, "least_gruneisen_parameter_of_modes_from_50_cm-1": 0.2, "modes": [{"frequency_cm-1": 105, "symmetry": "E′", "allowed_in": "Raman and infrared", "gruneisen_parameter": 1.1, "slope_cm-1_per_GPa": 1.0, "kinetic_energy_and_motion": "Zr 66%, Ga 31%"}, {"frequency_cm-1": 112, "symmetry": "A2″", "allowed_in": "infrared", "gruneisen_parameter": 0.2, "slope_cm-1_per_GPa": 0.2, "kinetic_energy_and_motion": "Zr 47%, Ga 42%"}, {"frequency_cm-1": 117, "symmetry": "E″", "allowed_in": "Raman", "gruneisen_parameter": 0.6, "slope_cm-1_per_GPa": 0.6, "kinetic_energy_and_motion": "Zr 100%"}, {"frequency_cm-1": 121, "symmetry": "A2′", "allowed_in": "neither Raman nor infrared", "gruneisen_parameter": 1.6, "slope_cm-1_per_GPa": 1.8, "kinetic_energy_and_motion": "Zr 100%"}, {"frequency_cm-1": 122, "symmetry": "E′", "allowed_in": "Raman and infrared", "gruneisen_parameter": 1.0, "slope_cm-1_per_GPa": 1.1, "kinetic_energy_and_motion": "Zr 59%, Co 23%, Ga 19%"}, {"frequency_cm-1": 125, "symmetry": "A1″", "allowed_in": "neither Raman nor infrared", "gruneisen_parameter": 1.6, "slope_cm-1_per_GPa": 1.8, "kinetic_energy_and_motion": "Ga 100%"}, {"frequency_cm-1": 135, "symmetry": "A1′", "allowed_in": "Raman", "gruneisen_parameter": 1.1, "slope_cm-1_per_GPa": 1.3, "kinetic_energy_and_motion": "Zr 100%"}, {"frequency_cm-1": 139, "symmetry": "E″", "allowed_in": "Raman", "gruneisen_parameter": 1.0, "slope_cm-1_per_GPa": 1.2, "kinetic_energy_and_motion": "Zr 100%"}, {"frequency_cm-1": 165, "symmetry": "A2″", "allowed_in": "infrared", "gruneisen_parameter": 1.6, "slope_cm-1_per_GPa": 2.3, "kinetic_energy_and_motion": "Zr 62%, Ga 38%"}, {"frequency_cm-1": 173, "symmetry": "A2′", "allowed_in": "neither Raman nor infrared", "gruneisen_parameter": 1.87, "slope_cm-1_per_GPa": 2.9, "kinetic_energy_and_motion": "Zr 100%"}, {"frequency_cm-1": 174, "symmetry": "E′", "allowed_in": "Raman and infrared", "gruneisen_parameter": 1.87, "slope_cm-1_per_GPa": 2.9, "kinetic_energy_and_motion": "Zr 84%"}, {"frequency_cm-1": 180, "symmetry": "E′", "allowed_in": "Raman and infrared", "gruneisen_parameter": 1.55, "slope_cm-1_per_GPa": 2.5, "kinetic_energy_and_motion": "Co 44%, Ga 36%, Zr 20%"}, {"frequency_cm-1": 191, "symmetry": "E′", "allowed_in": "Raman and infrared", "gruneisen_parameter": 1.78, "slope_cm-1_per_GPa": 3.0, "kinetic_energy_and_motion": "Zr 53%, Ga 35%"}, {"frequency_cm-1": 198, "symmetry": "A1′", "allowed_in": "Raman", "gruneisen_parameter": 1.39, "slope_cm-1_per_GPa": 2.4, "kinetic_energy_and_motion": "Zr 100%"}, {"frequency_cm-1": 209, "symmetry": "A2″", "allowed_in": "infrared", "gruneisen_parameter": 1.1, "slope_cm-1_per_GPa": 2.0, "kinetic_energy_and_motion": "Co 82%, Zr 18%"}, {"frequency_cm-1": 217, "symmetry": "E′", "allowed_in": "Raman and infrared", "gruneisen_parameter": 1.83, "slope_cm-1_per_GPa": 3.5, "kinetic_energy_and_motion": "Ga 54%, Zr 45%"}], "bulk_modulus_GPa": 112, "percent_change_of_axes_for_1_percent_of_volume": {"a": 0.32, "c": 0.36}}, "structure": {"cell": {"a": 7.83, "c": 3.362}, "sites": [["Zr", "3f", 0.4049, 0, 0], ["Zr", "3g", 0.7523, 0, 0.5], ["Co", "1a", 0, 0, 0], ["Ga", "2d", "1/3", "2/3", 0.5]], "relaxed_in": "r²SCAN", "starting_structure": "a calculated one from the Materials Project"}, "ground_state": {"method": "r²SCAN", "program": "dft", "energy_above_hull_meV_per_atom": 11, "magnetic_order": "ferromagnetic", "kind_of_order_is_decided_in_this_method": false}, "notes_on_the_results": {"notes": ["If it's really a metal, free electrons largely hide the infrared lines.", "A separate calculation of its harmonic spectrum, by frozen waves, found no imaginary mode at its own wavevectors.", "The remaining notes are on the crystal's structure and ground state.", "The magnetic order is undecided, since the lowest states are too close to rank with confidence. DFT often gives a metal weak moments that the real one lacks, so this one's may not be real."]}, "run_times": {"this_property": ["r²SCAN relaxation in a fixed cell, 5 runs (9 atoms, 735 k-points, spin-polarised): from 27 s (1 step) to 66 s (4 steps) on 16 vCPUs (AMD EPYC), summing to 3.6 min.", "r²SCAN finite-difference Γ-point phonons with their ground state, 3 runs (9 atoms, 735 k-points, spin-polarised): 10 to 18 min each on 16 vCPUs (Intel Xeon), summing to 42 min.", "Together these used 12 vCPU-hours."]}}